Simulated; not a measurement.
{"formula": "GaCrWO6", "space_group": "P4_2nm", "property": "infrared spectrum", "method": {"name": "r²SCAN+U (U = 1 eV on Cr and 3 eV on W), from the harmonic vibrations at Γ and the Born charges, with those charges from Berry phases, and with the electronic permittivity in HSE06", "program": "dft", "known_error": "In our tests of r²SCAN on 200 measured infrared and Raman lines of 41 crystals, half of the frequencies were within 1.6% and nine in ten within 7%, soft ones worst, but no intensity was compared with a measurement; none of those tests was on a magnet."}, "notes": ["In our tests HSE06's electronic permittivity was 5% below the measured one in MnO, and 7 to 25% below PBEsol+U's in four oxides.", "By symmetry, the optical modes are 3B1 + 9B2, seen in Raman spectra alone; 8A1 + 14E, seen in both Raman and infrared spectra; and 3A2, seen in neither.", "Only a few kinds of bond are examined in naming a mode's motion, so it may also stretch others.", "The lines are at their harmonic, transverse frequencies. Stability away from Γ wasn't calculated. Intensities are areas, averaged over directions and for a mole of the formula as it's written. A relative one has the largest as 100, and is null where symmetry forbids the line. Brackets give the direction of the field that is absorbed. Only the main shares of the kinetic energy are given.", "The values leave out spin–orbit coupling.", "The remaining notes are on the crystal's structure and ground state.", "In our tests on oxides, the gap in r²SCAN with a U missed measured ones by 0.5 eV on average, and was about as often too wide as too narrow.", "r²SCAN+U can choose the wrong magnetic order, or give one to a crystal that really has none."], "structure": {"cell": {"a": 4.581, "c": 8.903}, "sites": [["Ga", "2a", 0, 0, 0], ["Cr", "2a", 0, 0, 0.3296], ["W", "2a", 0, 0, 0.6637], ["O", "4c", 0.1945, 0.1945, 0.8259], ["O", "4c", 0.1959, 0.1959, 0.5044], ["O", "4c", 0.2007, 0.2007, 0.1639]], "relaxed_in": "r²SCAN+U (U = 1 eV on Cr and 3 eV on W)", "starting_structure": "a calculated one from the Alexandria database"}, "values": {"infrared_active_lines": 22, "strongest_line_cm-1": 571, "its_intensity_km_per_mol": 3060, "total_intensity_km_per_mol": 11842, "highest_polar_longitudinal_frequency_cm-1": 853, "lines": [{"frequency_cm-1": 78, "symmetry": "E (⊥ c)", "relative_intensity": 0, "raman_active": true, "kinetic_energy": "W 68%, Ga 24%"}, {"frequency_cm-1": 150, "symmetry": "B1", "relative_intensity": null, "raman_active": true, "kinetic_energy": "O 100%"}, {"frequency_cm-1": 164, "symmetry": "B2", "relative_intensity": null, "raman_active": true, "kinetic_energy": "W 65%, Ga 21%"}, {"frequency_cm-1": 173, "symmetry": "E (⊥ c)", "relative_intensity": 0, "raman_active": true, "kinetic_energy": "Ga 51%, Cr 28%"}, {"frequency_cm-1": 218, "symmetry": "E (⊥ c)", "relative_intensity": 5, "raman_active": true, "kinetic_energy": "Ga 76%"}, {"frequency_cm-1": 239, "symmetry": "B2", "relative_intensity": null, "raman_active": true, "kinetic_energy": "Ga 46%, W 24%, O 16%"}, {"frequency_cm-1": 247, "symmetry": "A2", "relative_intensity": null, "raman_active": false, "kinetic_energy": "O 100%"}, {"frequency_cm-1": 252, "symmetry": "E (⊥ c)", "relative_intensity": 43, "raman_active": true, "kinetic_energy": "W 39%, O 38%, Cr 22%"}, {"frequency_cm-1": 261, "symmetry": "A2", "relative_intensity": null, "raman_active": false, "kinetic_energy": "O 100%"}, {"frequency_cm-1": 284, "symmetry": "A1 (∥ c)", "relative_intensity": 1, "raman_active": true, "kinetic_energy": "Ga 53%, W 40%"}, {"frequency_cm-1": 290, "symmetry": "E (⊥ c)", "relative_intensity": 5, "raman_active": true, "kinetic_energy": "O 74%, Cr 23%"}, {"frequency_cm-1": 298, "symmetry": "E (⊥ c)", "relative_intensity": 30, "raman_active": true, "kinetic_energy": "O 51%, Cr 21%, Ga 16%"}, {"frequency_cm-1": 312, "symmetry": "A1 (∥ c)", "relative_intensity": 52, "raman_active": true, "kinetic_energy": "O 38%, Ga 29%, Cr 21%"}, {"frequency_cm-1": 332, "symmetry": "E (⊥ c)", "relative_intensity": 3, "raman_active": true, "kinetic_energy": "O 60%, Cr 25%"}, {"frequency_cm-1": 336, "symmetry": "B2", "relative_intensity": null, "raman_active": true, "kinetic_energy": "Cr 56%, Ga 24%, O 19%"}, {"frequency_cm-1": 348, "symmetry": "E (⊥ c)", "relative_intensity": 25, "raman_active": true, "kinetic_energy": "O 66%, Cr 34%"}, {"frequency_cm-1": 366, "symmetry": "B1", "relative_intensity": null, "raman_active": true, "kinetic_energy": "O 100%"}, {"frequency_cm-1": 400, "symmetry": "A1 (∥ c)", "relative_intensity": 70, "raman_active": true, "kinetic_energy": "Cr 62%, O 38%"}, {"frequency_cm-1": 409, "symmetry": "E (⊥ c)", "relative_intensity": 7, "raman_active": true, "kinetic_energy": "O 84%, Cr 15%", "motion": "stretches Ga–O"}, {"frequency_cm-1": 422, "symmetry": "B1", "relative_intensity": null, "raman_active": true, "kinetic_energy": "O 100%"}, {"frequency_cm-1": 449, "symmetry": "A2", "relative_intensity": null, "raman_active": false, "kinetic_energy": "O 100%"}, {"frequency_cm-1": 452, "symmetry": "B2", "relative_intensity": null, "raman_active": true, "kinetic_energy": "O 95%", "motion": "stretches Ga–O"}, {"frequency_cm-1": 461, "symmetry": "E (⊥ c)", "relative_intensity": 2, "raman_active": true, "kinetic_energy": "O 92%"}, {"frequency_cm-1": 505, "symmetry": "E (⊥ c)", "relative_intensity": 13, "raman_active": true, "kinetic_energy": "O 97%", "motion": "stretches Ga–O"}, {"frequency_cm-1": 519, "symmetry": "A1 (∥ c)", "relative_intensity": 0, "raman_active": true, "kinetic_energy": "O 97%", "motion": "stretches Ga–O"}, {"frequency_cm-1": 540, "symmetry": "B2", "relative_intensity": null, "raman_active": true, "kinetic_energy": "O 92%", "motion": "stretches Ga–O"}, {"frequency_cm-1": 549, "symmetry": "E (⊥ c)", "relative_intensity": 5, "raman_active": true, "kinetic_energy": "O 95%", "motion": "stretches W–O"}, {"frequency_cm-1": 561, "symmetry": "A1 (∥ c)", "relative_intensity": 0, "raman_active": true, "kinetic_energy": "O 99%"}, {"frequency_cm-1": 571, "symmetry": "E (⊥ c)", "relative_intensity": 100, "raman_active": true, "kinetic_energy": "O 96%", "motion": "stretches W–O"}, {"frequency_cm-1": 639, "symmetry": "B2", "relative_intensity": null, "raman_active": true, "kinetic_energy": "O 88%", "motion": "stretches Ga–O"}, {"frequency_cm-1": 656, "symmetry": "E (⊥ c)", "relative_intensity": 12, "raman_active": true, "kinetic_energy": "O 97%", "motion": "stretches W–O"}, {"frequency_cm-1": 668, "symmetry": "A1 (∥ c)", "relative_intensity": 5, "raman_active": true, "kinetic_energy": "O 100%", "motion": "stretches W–O and Ga–O"}, {"frequency_cm-1": 685, "symmetry": "B2", "relative_intensity": null, "raman_active": true, "kinetic_energy": "O 96%", "motion": "stretches W–O"}, {"frequency_cm-1": 695, "symmetry": "A1 (∥ c)", "relative_intensity": 9, "raman_active": true, "kinetic_energy": "O 99%", "motion": "stretches W–O"}, {"frequency_cm-1": 770, "symmetry": "B2", "relative_intensity": null, "raman_active": true, "kinetic_energy": "O 89%", "motion": "stretches W–O"}, {"frequency_cm-1": 853, "symmetry": "A1 (∥ c)", "relative_intensity": 0, "raman_active": true, "kinetic_energy": "O 100%", "motion": "stretches W–O"}, {"frequency_cm-1": 865, "symmetry": "B2", "relative_intensity": null, "raman_active": true, "kinetic_energy": "O 99%", "motion": "stretches W–O"}]}, "ground_state": {"method": "r²SCAN+U", "program": "dft", "energy_above_hull_meV_per_atom": 17, "magnetic_order": "antiferromagnetic"}, "notes_on_the_results": {"notes": ["The Born charges, as means over directions and each element's atoms, are 3.84 for Ga, 3.58 for Cr, 8.15 for W and −2.60 for O. A line's dipole needn't follow from the mean Born charges, since their principal values run from 2.78 to 4.02 for Cr and from −4.70 to −1.19 for O."]}, "run_times": {"this_property": ["r²SCAN+U finite-difference Γ-point phonons with their ground state (36 atoms, 36 k-points, spin-polarised): 13 min on 16 vCPUs (Intel Xeon).", "r²SCAN+U single point with Berry-phase polarisation, 22 runs (36 atoms, 5×5×5 k-mesh, spin-polarised): 26 s to 3.1 min each on 16 vCPUs, summing to 34 min.", "HSE06 single point (36 atoms, 16 k-points, spin-polarised): 96 s on 16 vCPUs (Intel Xeon).", "HSE06 DFPT permittivity and Born charges with their ground state (36 atoms, 16 k-points, further k-points of its own for the field's response, spin-polarised): 7.5 min on 32 vCPUs (Intel Xeon).", "Together these used 17 vCPU-hours."]}}